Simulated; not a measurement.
{"formula": "LaNi2Pd3", "space_group": "P6/mmm", "property": "magnetocrystalline anisotropy and orbital moments", "method": {"name": "r²SCAN with spin–orbit coupling, in the projected form, by second variation, summed by tetrahedra", "program": "dft", "known_error": "On 20 ferromagnetic metals in our tests, given their measured structures and orders, it had the measured easy direction for 16 and the anisotropy constant within a factor of two for 10, but another order can reverse its sign. r²SCAN has no unique form for spins that can tilt. On 60 random magnets with small cells, in the DFT code but with smearing, older PAW data and coarser k-meshes, the spin–orbit part in its multicollinear form, which we trust less, differed from the projected form's by a median of 21%, and had the other sign for 6. In the projected form, second variation came within 10% of self-consistent runs for 56 of the 58 of those that had both."}, "notes": ["The anisotropy is for 0 K, and includes the dipolar energy. We haven't tested the orbital moments against measurements.", "The remaining notes are on the crystal's structure and ground state.", "r²SCAN can give a metal moments that are too large, or that the real one lacks, and can choose the wrong order."], "structure": {"cell": {"a": 5.328, "c": 4.095}, "sites": [["La", "1a", 0, 0, 0], ["Ni", "2c", "1/3", "2/3", 0], ["Pd", "3g", 0.5, 0, 0.5]], "relaxed_in": "r²SCAN", "starting_structure": "a calculated one from the Open Quantum Materials Database"}, "values": {"anisotropy_constant_MJ_per_m3": 0.19, "anisotropy_energy_meV_per_magnetic_atom": 0.059, "easy_axis": "c", "direction_is_clear_of_the_k_point_error": true, "spin_magnetisation_T": 0.16, "orbital_moments_μB": {"spins along c": {"La": -0.011, "Ni": 0.039, "Pd": 0.014}, "spins along a": {"La": -0.004, "Ni": 0.055, "Pd": 0.015}}}, "ground_state": {"method": "r²SCAN", "program": "dft", "energy_above_hull_meV_per_atom": 117, "magnetic_order": "ferromagnetic"}, "notes_on_the_results": {"notes": ["Spin–orbit coupling is added to the collinear state by second variation. In r²SCAN the spin moments within atomic spheres are La −0.07, Ni 0.60, Pd 0.16 μB.", "The easy axis is c. Spins at right angles to it, along a, cost 0.059 meV per magnetic atom more, so K = 0.188 MJ/m³, to within about 0.031 from the k-points and how they are summed.", "In meV per magnetic atom, the energy along a less that along c is made of +0.057 from spin–orbit coupling in second variation with smearing, +0.000 from removing the smearing and +0.002 from the dipolar fields between the atoms (without a sample's shape). Half the change in each element's spin–orbit energy is La −0.005, Ni −0.082, Pd +0.145. That splits what two elements cause together equally between them, and would add up to the first part if second order were exact.", "Orbital moments are means over a site's atoms, projected on orthogonalised (Löwdin) atomic orbitals, in second variation, and positive where parallel to the atom's spin.", "The anisotropy field 2|K|/M would be 2.98 T and the hardness 3.07, but no field, magnetic hardness or energy product is given as a value where μ₀M is under 0.2 T.", "The dipolar part is summed over the spin density of the run without spin–orbit coupling. It leaves out each atom's field on itself, taking an atom to be all the points that lie nearest to it.", "In its projected form, r²SCAN sees the spin density only along the direction that is being tested, so a tilt of the spins away from that direction has no exchange field.", "The finest k-mesh has 3,528 points. The directions' energies are summed on it by tetrahedra, which have no smearing but converge more slowly with the k-mesh. The density, the spin and orbital moments and the elements' shares have a Gaussian smearing of 0.1 eV. The PAW data and the cutoff, of 528 eV, are the defaults of the DFT code."]}, "run_times": {"this_property": ["r²SCAN single point (6 atoms, 441 k-points, spin-polarised): 12 s on 4 vCPUs (Intel Xeon).", "NumPy and SciPy, dipolar sum over the spin density: 3 s on 4 vCPUs (Intel Xeon).", "r²SCAN single point with force-theorem magnetic anisotropy, continued from the converged state (6 atoms, 441 k-points, 3,528-point k-mesh for the non-self-consistent bands, spin-polarised): 96 s on 4 vCPUs (Intel Xeon).", "Together these used 7.4 vCPU-minutes."]}}